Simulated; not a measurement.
{"material": "amorphous SiO₂/largely crystalline HfO₂ with an oxide layer of 75% Pr and 25% Zr", "family": "dipole layers between amorphous silica and largely crystalline hafnia", "design": {"dopant": "Zr", "codopant": "Pr", "share": 75}, "added_cations_1e14_per_cm2": {"Pr": 5.44, "Zr": 1.81}, "method": "Learned potentials made this structure. NEP89 quenched the two films, and PET-MAD relaxed them, and then, with every mass set to 25 u, melted the middle of the stack at 5000 K, held it at 3200 K for 4.5 ps, cooled it to 1400 K in 9 ps and then to 100 K, and relaxed it. r²SCAN in our DFT code at 500 eV (PAW, Γ point, dipole correction) then relaxed it for up to 12 steps, towards 0.12 eV/Å. Atoms tagged 0 stayed where the potentials put them, and those tagged 2 moved as one body. The undoped stacks' and crystalline oxides' values were calculated beforehand in our DFT code, with the same PAW files. A threshold shift is the vacuum step of a blank, which is the same stack with a layer of HfO₂, less this stack's. The learned potential is poor for open 4f shells, so it melted La in place of Pr, and only the DFT relaxation tells the two apart. There Pr is trivalent, with its 4f electrons held in the core, so their levels are left out of the gap.", "check_against_measurements": "This method missed its check: for six elements, differences between mean shifts were 0.32 V off, where 0.25 was allowed and predicting no change gives 0.44. That supports a large change's direction, and not its size. The other quantities are unchecked. No measured shift was compared for Pr. No measured shift was compared for Zr.", "limits": "There is no silicon channel, gate metal or fixed charge, and the layer was put at the interface by hand. The potentials have no explicit long-range electrostatics. PET-MAD's energies favour large dipoles more than r²SCAN's do, so it probably exaggerates differences between layers. The slab's free faces can set its gap. The melt's height is fixed by an assumed volume for each oxide, which the added thickness mostly repeats.", "note": "This is one small glass. Its step scatters from glass to glass by 0.6 to 1.2 V, depending on the layer, so only the mean of many is a prediction. A state's shares are as our DFT code divides it among the atoms, and another division would give other shares.", "caution": "Some of these results are doubtful; see the notes after them.", "zero_of_the_shifts": "The blank only adds HfO₂ to HfO₂, which should shift nothing, yet its vacuum step lies 0.26 ± 0.05 V from that of the stack with no layer, for an unknown cause. So the zero of these shifts is unsure by about that much, and those from the blank were mostly more negative than the measured ones.", "threshold_shift_of_all_cells_V": {"mean": -0.411, "standard_error": 0.062, "cells": 128, "mean_from_the_stack_with_no_layer": -0.146}, "r2SCAN": {"vacuum_step_hafnia_less_silica_eV": -1.57, "slab_gap_eV": 3.974, "highest_filled_state_shares": {"O": 0.95, "Si": 0.01, "Hf": 0.01, "Pr": 0.02, "Zr": 0.01}, "lowest_empty_state_shares": {"O": 0.39, "Si": 0.0, "Hf": 0.61, "Pr": 0.0, "Zr": 0.0}, "threshold_shift_V": 0.021, "largest_force_left_eV_per_angstrom": 0.115, "dopants": {"Pr": {"effective_coordination_number": 5.62, "oxygen_bond_angstrom": 2.431, "share_of_its_oxygens_on_Si": 0.67, "share_of_its_oxygens_on_Hf": 0.38}, "Zr": {"effective_coordination_number": 5.16, "oxygen_bond_angstrom": 2.107, "share_of_its_oxygens_on_Si": 0.17, "share_of_its_oxygens_on_Hf": 0.75}}, "Si_O_Si_bridges": 38, "oxygens_on_one_Si": 20, "O_O_bonds": 0}, "structure_from_the_learned_potentials": {"cell_angstrom": [10.5, 10.5, 30.0], "elements": "O O Si O O O O O O O Si O O O Si Si O O Si Si O O Si Si O O Si O Si Si O Si Si Si Si Si O Si Si O Si O Si O O O O O Si O O O O O O Si O O O O O O O Si O O Si O O O O O Hf O O Hf O O O O O Hf Hf Hf O Hf O O O O Hf O O O Hf O O Hf Hf O O O O O O O Hf O O O Hf Hf Hf O O O O O O O O Hf O O O Hf Hf Hf O Hf O Hf O O Hf O O O O Hf Hf Hf O O O O Pr O Pr Pr O O Pr O O O O Pr Zr O O O O Pr Zr", "tags": "010111010010110100001001011111000111000000000101000011110111110111111000211212212211112222212211112211211212211121122121221121121222211211221221111111111111111111111", "positions_angstrom": [[8.918, 8.432, 8.648], [0.366, 9.622, 10.142], [9.775, 1.052, 7.414], [10.313, 5.598, 12.962], [1.731, 3.928, 12.749], [7.505, 2.219, 10.909], [4.837, 8.443, 8.246], [9.161, 6.592, 17.122], [6.283, 1.078, 8.861], [0.777, 1.049, 6.826], [0.084, 4.018, 12.847], [5.702, 6.305, 5.817], [4.502, 8.43, 12.124], [4.941, 6.675, 10.247], [7.134, 6.383, 6.689], [7.398, 1.118, 15.68], [3.78, 4.45, 5.562], [2.109, 9.531, 5.702], [1.842, 8.138, 6.543], [5.511, 2.351, 8.216], [0.659, 8.323, 16.326], [2.535, 3.349, 7.516], [4.111, 5.93, 6.213], [8.442, 3.604, 10.756], [6.579, 3.515, 7.993], [5.174, 8.042, 20.547], [0.698, 0.75, 10.092], [3.089, 6.094, 12.003], [4.923, 6.678, 15.658], [9.297, 9.032, 10.119], [4.159, 5.885, 7.837], [8.142, 3.76, 7.715], [2.794, 3.078, 9.085], [1.774, 0.377, 12.926], [2.924, 4.438, 11.746], [9.625, 7.831, 16.192], [8.94, 2.442, 7.114], [2.239, 0.499, 6.4], [9.228, 8.556, 7.057], [8.087, 7.658, 6.288], [5.133, 6.892, 8.68], [8.111, 5.044, 6.69], [3.501, 2.99, 6.251], [4.367, 2.756, 9.284], [4.866, 2.257, 6.741], [0.884, 1.01, 11.7], [2.849, 6.98, 5.894], [7.629, 4.709, 11.562], [3.508, 9.333, 8.575], [3.264, 0.193, 7.681], [6.653, 6.576, 8.232], [2.259, 8.384, 8.112], [9.178, 7.941, 11.258], [4.204, 3.668, 12.272], [1.732, 1.381, 14.197], [4.316, 9.928, 11.511], [0.204, 7.961, 6.6], [2.481, 4.235, 10.183], [8.094, 10.161, 10.392], [10.275, 3.338, 14.314], [8.367, 0.741, 14.463], [3.344, 0.248, 12.484], [8.663, 4.085, 9.226], [6.941, 0.77, 10.344], [3.513, 9.759, 10.11], [9.861, 3.349, 11.539], [4.583, 6.822, 11.826], [1.862, 1.757, 9.494], [1.134, 9.5, 13.511], [9.102, 10.183, 6.805], [2.8, 1.732, 5.469], [9.939, 0.973, 9.034], [10.302, 8.083, 24.104], [5.06, 0.05, 20.857], [8.54, 0.068, 20.778], [6.801, 2.835, 24.107], [5.074, 2.797, 20.498], [1.554, 4.128, 24.479], [3.302, 1.36, 22.717], [3.034, 7.64, 19.355], [10.3, 9.334, 22.521], [3.302, 2.833, 24.105], [4.952, 6.616, 19.125], [10.155, 9.234, 20.383], [3.554, 5.155, 18.696], [1.51, 1.031, 18.746], [8.552, 1.689, 24.531], [3.302, 6.61, 22.719], [6.803, 6.61, 22.719], [8.55, 9.378, 24.479], [8.552, 5.497, 23.006], [6.605, 5.225, 18.733], [10.303, 6.612, 22.715], [1.551, 1.687, 24.529], [6.607, 8.744, 16.798], [8.429, 2.766, 20.556], [3.499, 6.869, 14.958], [10.184, 3.931, 20.413], [3.302, 8.084, 24.106], [5.051, 1.687, 24.53], [1.541, 10.195, 20.718], [2.741, 2.38, 19.552], [10.301, 1.361, 22.718], [6.712, 0.012, 18.805], [10.138, 5.09, 18.867], [5.052, 6.937, 24.531], [3.368, 4.063, 20.38], [6.801, 9.333, 22.522], [10.301, 4.085, 22.524], [6.243, 0.017, 16.069], [6.812, 9.211, 20.37], [6.334, 3.768, 16.992], [6.803, 8.082, 24.106], [1.376, 1.629, 16.875], [4.622, 2.597, 17.378], [5.048, 4.128, 24.479], [8.548, 4.13, 24.481], [1.54, 4.884, 20.844], [6.802, 1.36, 22.719], [8.468, 8.022, 20.661], [8.554, 6.937, 24.531], [5.052, 0.247, 23.006], [6.254, 7.559, 15.204], [4.868, 7.399, 17.19], [3.301, 4.084, 22.521], [8.554, 1.33, 19.019], [6.768, 3.92, 20.364], [1.55, 0.248, 23.004], [5.062, 5.331, 20.87], [5.051, 5.498, 23.006], [5.051, 9.378, 24.479], [8.55, 0.249, 23.006], [6.801, 4.082, 22.523], [3.402, 10.477, 18.723], [3.448, 9.275, 20.378], [1.55, 9.378, 24.477], [10.187, 10.378, 18.709], [8.484, 5.29, 20.834], [3.302, 9.332, 22.522], [10.302, 2.834, 24.107], [8.683, 6.566, 19.19], [1.551, 5.498, 23.006], [1.55, 6.937, 24.531], [0.004, 2.272, 19.347], [7.843, 4.998, 14.3], [1.066, 5.135, 15.927], [8.04, 6.799, 12.811], [5.265, 5.082, 15.84], [10.365, 0.345, 15.461], [6.257, 3.735, 13.219], [5.71, 0.239, 11.3], [8.468, 1.27, 16.952], [2.293, 3.214, 15.444], [8.322, 4.014, 16.834], [9.541, 7.16, 14.726], [8.563, 9.024, 16.396], [10.487, 7.618, 19.306], [1.514, 6.397, 18.005], [4.953, 1.446, 18.96], [6.972, 7.838, 18.658], [5.663, 6.142, 12.762], [6.564, 2.502, 15.377], [6.837, 2.582, 18.693], [1.44, 7.204, 13.969], [9.394, 4.905, 15.503]]}, "structure_after_r2SCAN": {"cell_angstrom": [10.5, 10.5, 30.0], "elements": "O O Si O O O O O O O Si O O O Si Si O O Si Si O O Si Si O O Si O Si Si O Si Si Si Si Si O Si Si O Si O Si O O O O O Si O O O O O O Si O O O O O O O Si O O Si O O O O O Hf O O Hf O O O O O Hf Hf Hf O Hf O O O O Hf O O O Hf O O Hf Hf O O O O O O O Hf O O O Hf Hf Hf O O O O O O O O Hf O O O Hf Hf Hf O Hf O Hf O O Hf O O O O Hf Hf Hf O O O O Pr O Pr Pr O O Pr O O O O Pr Zr O O O O Pr Zr", "tags": "010111010010110100001001011111000111000000000101000011110111110111111000211212212211112222212211112211211212211121122121221121121222211211221221111111111111111111111", "positions_angstrom": [[8.918, 8.432, 8.648], [0.371, 9.661, 10.177], [9.775, 1.052, 7.414], [9.834, 5.732, 12.957], [1.392, 4.252, 12.741], [7.36, 2.258, 10.902], [4.837, 8.443, 8.246], [8.457, 7.102, 16.797], [6.283, 1.078, 8.861], [0.777, 1.049, 6.826], [-0.239, 4.193, 12.869], [5.702, 6.305, 5.817], [4.427, 8.461, 12.082], [4.91, 6.695, 10.239], [7.134, 6.383, 6.689], [6.776, 1.586, 15.364], [3.78, 4.45, 5.562], [2.109, 9.531, 5.702], [1.842, 8.138, 6.543], [5.511, 2.351, 8.216], [0.1, 8.615, 16.056], [2.535, 3.349, 7.516], [4.111, 5.93, 6.213], [8.284, 3.646, 10.723], [6.579, 3.515, 7.993], [4.49, 8.59, 20.173], [0.706, 0.788, 10.064], [2.842, 6.204, 11.81], [4.331, 7.142, 15.341], [9.296, 9.066, 10.127], [4.159, 5.885, 7.837], [8.142, 3.76, 7.715], [2.794, 3.078, 9.085], [1.639, 0.62, 12.921], [2.646, 4.542, 11.727], [9.037, 8.281, 15.832], [8.94, 2.442, 7.114], [2.239, 0.499, 6.4], [9.228, 8.556, 7.057], [8.087, 7.658, 6.288], [5.133, 6.892, 8.68], [8.111, 5.044, 6.69], [3.501, 2.99, 6.251], [4.367, 2.756, 9.284], [4.866, 2.257, 6.741], [0.817, 1.213, 11.625], [2.849, 6.98, 5.894], [7.386, 4.79, 11.37], [3.508, 9.333, 8.575], [3.264, 0.193, 7.681], [6.653, 6.576, 8.232], [2.259, 8.384, 8.112], [9.209, 8.0, 11.296], [3.826, 3.701, 12.362], [1.597, 1.737, 14.075], [4.203, 9.967, 11.522], [0.204, 7.961, 6.6], [2.348, 4.216, 10.15], [8.057, 10.183, 10.401], [9.917, 3.5, 14.317], [7.675, 1.457, 14.038], [3.181, 0.242, 12.494], [8.663, 4.085, 9.226], [6.874, 0.768, 10.364], [3.451, 9.784, 10.1], [9.631, 3.411, 11.596], [4.351, 6.861, 11.765], [1.898, 1.721, 9.434], [0.744, 9.895, 13.503], [9.102, 10.183, 6.805], [2.8, 1.732, 5.469], [9.939, 0.973, 9.034], [9.583, 8.627, 23.767], [4.346, 0.597, 20.524], [7.821, 0.627, 20.443], [6.083, 3.38, 23.77], [4.361, 3.351, 20.176], [0.836, 4.673, 24.141], [2.583, 1.904, 22.38], [2.361, 8.18, 19.001], [9.581, 9.879, 22.184], [2.583, 3.378, 23.768], [4.242, 7.15, 18.761], [9.441, 9.775, 20.064], [2.848, 5.682, 18.359], [0.802, 1.538, 18.465], [7.833, 2.234, 24.194], [2.583, 7.155, 22.382], [6.084, 7.154, 22.381], [7.831, 9.923, 24.142], [7.833, 6.042, 22.669], [5.904, 5.756, 18.414], [9.584, 7.157, 22.378], [0.832, 2.232, 24.192], [6.068, 9.191, 16.4], [7.724, 3.322, 20.209], [2.968, 7.342, 14.548], [9.478, 4.48, 20.075], [2.583, 8.628, 23.769], [4.332, 2.232, 24.193], [0.836, 10.725, 20.404], [2.046, 2.908, 19.233], [9.582, 1.906, 22.381], [5.99, 0.558, 18.457], [9.462, 5.638, 18.539], [4.334, 7.482, 24.194], [2.655, 4.605, 20.045], [6.082, 9.878, 22.185], [9.582, 4.629, 22.187], [5.66, 0.425, 15.64], [6.115, 9.764, 20.011], [5.729, 4.289, 16.716], [6.084, 8.627, 23.768], [0.716, 2.1, 16.611], [3.881, 3.123, 17.046], [4.329, 4.673, 24.142], [7.829, 4.674, 24.144], [0.832, 5.432, 20.516], [6.083, 1.905, 22.382], [7.76, 8.572, 20.36], [7.835, 7.482, 24.194], [4.333, 0.792, 22.669], [5.718, 7.932, 14.886], [4.244, 7.937, 16.833], [2.583, 4.628, 22.184], [7.878, 1.88, 18.678], [6.055, 4.46, 20.037], [0.832, 0.793, 22.666], [4.343, 5.885, 20.534], [4.333, 6.043, 22.669], [4.332, 9.922, 24.142], [7.831, 0.793, 22.669], [6.082, 4.627, 22.186], [2.694, 11.002, 18.411], [2.75, 9.799, 20.041], [0.831, 9.923, 24.14], [9.479, 10.913, 18.409], [7.784, 5.838, 20.502], [2.583, 9.877, 22.184], [9.583, 3.378, 23.77], [8.006, 7.125, 18.875], [0.832, 6.043, 22.669], [0.832, 7.482, 24.194], [-0.691, 2.819, 19.024], [7.43, 5.143, 14.148], [0.556, 5.569, 15.724], [7.645, 6.858, 12.56], [4.578, 5.561, 15.662], [9.823, 1.054, 14.974], [6.009, 3.709, 12.943], [5.618, 0.263, 11.31], [7.847, 1.705, 16.611], [2.033, 3.612, 15.4], [7.734, 4.43, 16.712], [8.98, 7.53, 14.406], [8.028, 9.533, 15.926], [9.789, 8.166, 19.004], [0.821, 6.922, 17.703], [4.232, 1.972, 18.658], [6.352, 8.396, 18.314], [5.352, 6.09, 12.711], [5.871, 2.947, 15.197], [6.103, 3.085, 18.387], [0.844, 7.548, 13.718], [8.911, 5.252, 15.403]]}, "notes_on_the_results": {"known_limit": "Where our DFT code holds a lanthanide's 4f shell in the core, it uses pslibrary's PAW files with an added f projector. That projector was set by agreement with VASP, so a repeat in VASP isn't wholly independent. "}, "run_times": ["melt and quench of 2 cells with the learned potential PET-MAD, 64 runs (165 atoms): 2,134 to 5,197 s each on 4 vCPUs (AMD EPYC, Intel Xeon).", "r²SCAN relaxation in our DFT code, 128 runs (165 atoms): 143 to 984 s each on 16 vCPUs (AMD EPYC, Intel Xeon).", "HSE06 single point in our DFT code, 4 runs (165 atoms): 661 to 1,002 s each on 16 vCPUs (AMD EPYC, Intel Xeon)."]}